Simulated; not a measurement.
{"material": "amorphous Al₉₀Sc₁₀ oxide", "family": "amorphous high-κ oxides", "design": {"base": "Al", "second": "Sc", "second_percent": 10, "third": null, "third_percent": 0, "fourth": null, "fourth_percent": 0, "nitrogen": 0}, "nominal_atomic_percent": {"Al": 36.0, "O": 60.0, "Sc": 4.0}, "method": "One cell of this glass, which learned potentials quenched from the melt and DFT then relaxed. One cell's values scatter about the glass's. Springs kept the hot anions from pairing. So fast a quench leaves more disorder than a real glass has, and the composition may really crystallise or unmix. VASP then calculated the cells in r²SCAN+rVV10 at one k-point, without spin. A cell counts as relaxed if no force is over 0.15 eV/Å. A learned potential proposes how the ions follow a strain or a field, and directions in which it slides are pinned. That can leave one cell's modulus a fifth too high. The moduli are Voigt's averages, an upper bound. Neighbours are counted within 1.32 times the cation's usual distance to its three nearest anions, and their means are over the cations. The mean bond length averages each kind of bond's median. The formation energy is from the elements' crystals and molecules, whose runs had their own cutoff and k-meshes, with no correction. The electrons' responses are plain r²SCAN's. The spectrum is of independent electrons on a finer mesh, with the empty bands raised by HSE06's shift. Tauc's line is fitted where α is 30,000 to 200,000 per cm, and no gap is given where it ends well below the cells' lowest transitions. The index is at 633 nm, from ε∞ in a finite field, with that spectrum's dispersion.", "check_against_measurements": {"summary": "Against measurements on dense films and bulk glasses of oxides and oxynitrides, this method's mean error, and its root-mean-square error in a change, were: density 1% low and 5% (45 cases); Young's modulus 18% low and 21% (29 cases); index 1% high and 3% (34 cases); dielectric constant κ 3% low and 37% (76 cases); Tauc gap 13% low and 23% (31 cases, and 1 with no value). Over amorphous materials of all sorts, they were 1% high and 2% for 50 bond lengths, and 1% high and 13% for 53 coordination numbers. No formation energy or thermal conductivity was compared.", "properties": {"density": {"bar": "met", "least_change_taken_as_resolved": "12%"}, "Young's modulus": {"bar": "missed, with an error in a change of 21% (23% among films), against a bar of 11% and 64% for predicting no change", "least_change_taken_as_resolved": "26%"}, "refractive index": {"bar": "missed, with an error in a change of 4.1% among films, against a bar of 3.5% and 19% for predicting no change", "least_change_taken_as_resolved": "7%"}, "dielectric constant κ": {"bar": "missed, with an error in a change of 37% (45% among films), against a bar of 15% and 90% for predicting no change", "least_change_taken_as_resolved": "57%"}, "Tauc gap": {"bar": "missed, with an error in a change of 23%, against a bar of 9% and 39% for predicting no change", "least_change_taken_as_resolved": "26%"}, "mean bond length": {"bar": "missed, with an error in a change of 2.7% among films, against a bar of 2% and 22% for predicting no change", "least_change_taken_as_resolved": "4%"}, "mean coordination number": {"bar": "missed, with an error in a change of 13% (15% among films), against a bar of 10% and 69% for predicting no change", "least_change_taken_as_resolved": "17%"}}}, "atoms_in_the_cell": {"Al": 36, "O": 60, "Sc": 4}, "density_g_per_cm3": 3.209, "youngs_modulus_gpa": 156.555, "mean_coordination": 4.65, "mean_bond_length_angstrom": 1.849, "formation_energy_ev_per_atom": -3.283, "bulk_modulus_gpa": 133.729, "shear_modulus_gpa": 59.988, "failures": [], "structure_from_the_learned_potential": {"cubic_cell_side_angstrom": 10.293, "positions_angstrom": {"Al": [[9.704, 6.73, 1.458], [4.776, 2.737, 8.514], [0.618, 4.929, 0.074], [3.349, 10.162, 4.363], [2.418, 3.656, 2.214], [6.754, 9.235, 5.492], [7.594, 3.677, 4.593], [1.506, 6.105, 7.579], [6.435, 3.067, 0.48], [9.352, 6.515, 4.262], [1.384, 0.086, 10.017], [9.727, 8.578, 6.389], [5.348, 9.861, 9.457], [7.435, 6.118, 6.593], [7.822, 8.909, 0.689], [5.935, 6.246, 1.348], [5.769, 8.306, 3.185], [3.148, 9.071, 1.711], [2.201, 2.975, 9.658], [8.653, 10.203, 8.35], [9.185, 7.003, 8.902], [0.785, 1.842, 3.939], [2.095, 5.036, 4.881], [2.4, 6.601, 2.186], [4.667, 0.954, 6.645], [4.265, 1.537, 1.075], [8.321, 4.111, 2.017], [2.12, 2.912, 6.526], [4.432, 2.73, 4.175], [9.368, 1.094, 5.737], [9.325, 2.22, 9.59], [1.664, 7.686, 4.972], [3.884, 7.158, 9.617], [6.166, 5.46, 8.649], [7.231, 2.846, 7.126], [1.871, 10.045, 7.055]], "O": [[1.895, 0.502, 3.654], [3.061, 3.229, 8.163], [4.555, 1.104, 4.791], [3.195, 6.477, 5.37], [4.891, 0.949, 8.513], [2.415, 1.506, 0.231], [0.428, 3.298, 9.462], [1.48, 9.504, 1.23], [8.224, 2.802, 0.507], [8.317, 1.771, 8.143], [3.094, 3.514, 5.071], [6.411, 3.71, 8.782], [5.166, 6.557, 2.884], [1.069, 6.438, 1.091], [8.182, 9.863, 6.326], [0.149, 0.024, 6.79], [7.761, 6.156, 8.358], [2.83, 1.201, 6.678], [9.268, 7.563, 2.853], [8.348, 5.139, 3.703], [2.796, 9.07, 5.736], [2.091, 8.007, 3.182], [7.908, 2.141, 5.596], [8.586, 7.128, 5.779], [0.305, 5.947, 8.899], [5.93, 7.618, 5.025], [9.98, 0.564, 9.57], [6.534, 7.978, 1.499], [8.847, 7.562, 0.209], [0.753, 6.075, 4.414], [3.458, 7.448, 0.991], [0.576, 2.309, 5.65], [5.375, 9.62, 6.495], [9.598, 0.801, 3.941], [0.916, 3.153, 2.853], [2.252, 4.279, 0.555], [2.107, 9.561, 8.68], [0.141, 8.65, 4.755], [5.76, 3.891, 4.312], [6.848, 9.639, 3.796], [5.25, 6.047, 10.005], [8.755, 9.977, 1.68], [5.473, 2.552, 6.82], [4.312, 10.062, 0.652], [6.082, 1.587, 1.512], [2.858, 5.149, 3.094], [8.037, 2.81, 3.117], [4.664, 2.927, 10.291], [1.505, 4.657, 6.581], [4.256, 9.271, 3.125], [3.063, 6.555, 8.232], [3.741, 2.518, 2.525], [7.192, 9.761, 9.535], [7.643, 4.426, 6.273], [9.423, 5.044, 1.058], [4.813, 8.358, 8.757], [0.945, 7.505, 6.707], [5.648, 6.056, 7.005], [6.712, 4.661, 1.358], [9.213, 8.513, 8.118]], "Sc": [[7.656, 0.917, 2.749], [0.168, 9.428, 2.925], [4.323, 7.803, 6.815], [4.96, 5.743, 4.643]]}}, "structure_relaxed_by_dft": {"cubic_cell_side_angstrom": 10.299, "positions_angstrom": {"Al": [[9.709, 6.737, 1.455], [4.787, 2.737, 8.513], [0.621, 4.933, 0.074], [3.354, 10.164, 4.368], [2.414, 3.658, 2.214], [6.757, 9.245, 5.496], [7.603, 3.683, 4.589], [1.503, 6.112, 7.585], [6.44, 3.063, 0.481], [9.357, 6.522, 4.266], [1.383, 0.087, 10.027], [9.736, 8.585, 6.393], [5.347, 9.87, 9.466], [7.443, 6.126, 6.601], [7.821, 8.915, 0.692], [5.93, 6.246, 1.353], [5.775, 8.302, 3.191], [3.146, 9.079, 1.721], [2.211, 2.977, 9.664], [8.655, 10.211, 8.347], [9.192, 7.01, 8.909], [0.786, 1.84, 3.941], [2.098, 5.043, 4.884], [2.396, 6.608, 2.191], [4.67, 0.955, 6.649], [4.273, 1.538, 1.084], [8.327, 4.114, 2.009], [2.125, 2.918, 6.53], [4.438, 2.731, 4.174], [9.376, 1.098, 5.746], [9.333, 2.221, 9.591], [1.664, 7.694, 4.975], [3.883, 7.161, 9.631], [6.169, 5.463, 8.661], [7.238, 2.852, 7.124], [1.875, 10.051, 7.057]], "O": [[1.905, 0.506, 3.658], [3.067, 3.227, 8.164], [4.558, 1.105, 4.792], [3.202, 6.484, 5.369], [4.9, 0.946, 8.513], [2.412, 1.508, 0.237], [0.435, 3.299, 9.471], [1.477, 9.505, 1.23], [8.231, 2.81, 0.5], [8.327, 1.779, 8.142], [3.099, 3.516, 5.07], [6.419, 3.711, 8.784], [5.171, 6.553, 2.898], [1.069, 6.44, 1.095], [8.18, 9.875, 6.339], [0.152, 0.021, 6.785], [7.768, 6.158, 8.368], [2.832, 1.2, 6.676], [9.275, 7.564, 2.853], [8.35, 5.148, 3.705], [2.797, 9.075, 5.738], [2.094, 8.012, 3.191], [7.921, 2.148, 5.593], [8.595, 7.136, 5.786], [0.301, 5.949, 8.903], [5.942, 7.618, 5.037], [9.988, 0.566, 9.567], [6.531, 7.98, 1.5], [8.856, 7.576, 0.209], [0.75, 6.082, 4.427], [3.458, 7.454, 0.999], [0.582, 2.31, 5.653], [5.367, 9.621, 6.493], [9.606, 0.799, 3.947], [0.907, 3.139, 2.834], [2.257, 4.282, 0.553], [2.111, 9.577, 8.685], [0.138, 8.656, 4.755], [5.764, 3.893, 4.311], [6.853, 9.637, 3.797], [5.248, 6.05, 10.014], [8.755, 9.981, 1.684], [5.481, 2.551, 6.82], [4.312, 10.069, 0.656], [6.089, 1.585, 1.515], [2.838, 5.151, 3.097], [8.048, 2.815, 3.114], [4.671, 2.919, 10.291], [1.518, 4.665, 6.585], [4.261, 9.267, 3.133], [3.061, 6.561, 8.243], [3.745, 2.529, 2.525], [7.189, 9.767, 9.539], [7.643, 4.436, 6.27], [9.426, 5.05, 1.052], [4.815, 8.362, 8.768], [0.953, 7.517, 6.711], [5.653, 6.067, 7.019], [6.711, 4.661, 1.356], [9.217, 8.519, 8.12]], "Sc": [[7.665, 0.92, 2.759], [0.164, 9.431, 2.923], [4.323, 7.809, 6.826], [4.975, 5.744, 4.664]]}}, "run_times": ["melt and quench on the learned potential PET-MAD-S 1.6 (with VASP's single points, to correct its pressure), 6 runs (100 atoms): 3,145 to 6,702 s each on 4 vCPUs (AMD EPYC, Intel Xeon).", "r²SCAN+rVV10 relaxation in VASP, 6 runs (100 atoms): 224 to 351 s each on 16 vCPUs (AMD EPYC, Intel Xeon).", "r²SCAN response to a field in VASP, 4 runs (100 atoms): 936 to 1,339 s each on 16 vCPUs (AMD EPYC).", "r²SCAN+rVV10 force constants in VASP, 4 runs (100 atoms): 398 to 1,017 s each on 16 vCPUs (AMD EPYC, Intel Xeon).", "r²SCAN+rVV10 elastic constants in VASP, 6 runs (100 atoms): 614 to 1,135 s each on 16 vCPUs (AMD EPYC, Intel Xeon).", "HSE06 levels in VASP, 4 runs (100 atoms): 128 to 196 s each on 16 vCPUs (AMD EPYC).", "r²SCAN optical spectrum in VASP, 4 runs (100 atoms): 262 to 438 s each on 16 vCPUs (AMD EPYC, Intel Xeon)."]}